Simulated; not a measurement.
{"formula": "Tl2CeP2S7", "space_group": "P2_1/c", "property": "relaxed structure and ground state", "method": {"name": "rVV10", "program": "VASP 6.6.1", "in_general": "The crystal is relaxed with density functional theory in VASP, a plane-wave PAW code, using rVV10, a nonlocal van der Waals functional, with spin. DFT starts from a learned potential's guess (PET-MAD or PET-OMat) where that lies near the starting structure, and from the starting structure too where the guess goes far. A few collinear magnetic orders are tried wherever a moment survives, and the relaxation keeps the starting symmetry unless such an order lowers it. All this is at 0 K, for perfectly ordered crystals, without zero-point energy, spin–orbit coupling or a Hubbard U. VASP gives the energies, forces and stresses, and our own optimiser moves the atoms and the cell, with the stress corrected for the finite cutoff.", "caveats": ["Spin–orbit coupling, which is left out, may narrow or close this gap. In our tests on 202 insulators with thallium, pooled over methods from PBE and r²SCAN to hybrids and G₀W₀, it took 0.15 eV off the gap in the median, and up to 1.0.", "A partly filled f shell can have several states, which VASP didn't search, so this one may not be the lowest. We haven't tested this functional against measurements on such crystals."]}, "notes": ["Ce's 4f electrons are in the valence. Functionals often place such levels poorly, and we haven't tested rVV10 on them.", "A partly filled f shell can have several states, which VASP didn't search, so this one may not be the lowest. We haven't tested this functional against measurements on such crystals."], "caution": "Some of these results are doubtful; see the notes after them.", "structure": {"cell": {"a": 9.122, "b": 6.779, "c": 20.841, "beta": 107.37}, "sites": [["Tl", "4e", 0.1667, 0.011, 0.3077], ["Tl", "4e", 0.2502, 0.5132, 0.4922], ["Ce", "4e", 0.3377, 0.0235, 0.6513], ["P", "4e", 0.0404, 0.0084, 0.4544], ["P", "4e", 0.4271, 0.5149, 0.3331], ["S", "4e", 0.043, 0.2415, 0.6008], ["S", "4e", 0.0659, 0.7505, 0.099], ["S", "4e", 0.2119, -0.003, 0.7638], ["S", "4e", 0.2725, 0.0241, 0.4931], ["S", "4e", 0.4094, 0.0648, 0.2174], ["S", "4e", 0.4393, 0.7498, 0.3972], ["S", "4e", 0.4687, 0.2356, 0.8918]], "relaxed_in": "rVV10", "starting_structure": "a measured one from the Crystallography Open Database", "before_relaxation": {"space_group": "P2_1/c", "cell": {"a": 9.27, "b": 6.675, "c": 20.486, "beta": 108.41}, "sites": [["Tl", "4e", 0.1752, 0.008, 0.313], ["Tl", "4e", 0.2458, 0.5123, 0.4899], ["Ce", "4e", 0.3383, 0.0226, 0.6518], ["P", "4e", 0.0329, 0.0063, 0.4533], ["P", "4e", 0.4324, 0.5118, 0.3349], ["S", "4e", 0.0519, 0.2447, 0.6005], ["S", "4e", 0.0733, 0.7485, 0.0998], ["S", "4e", 0.2194, 0.0004, 0.7659], ["S", "4e", 0.2609, 0.0204, 0.4885], ["S", "4e", 0.4106, 0.0529, 0.2159], ["S", "4e", 0.4497, 0.7477, 0.3991], ["S", "4e", 0.4736, 0.238, 0.8943]]}}, "values": {"volume_Å3_per_atom": 25.62, "density_g_per_cm3": 4.51, "formation_energy_eV_per_atom": -0.782, "band_gap_eV": 0.33, "least_direct_gap_eV": 0.34, "magnetic_order": "ferromagnetic", "net_spin_moment_μB_per_formula_unit": 1.0, "largest_atomic_spin_moment_μB": 0.95}, "measured": ["Measured at 175 K: a = 9.270 Å, b = 6.675 Å, c = 20.486 Å and β = 108.41° (McGuire et al., Chemistry of Materials, 2005; COD 4000520). The relaxed volume is 2.3% larger. In the measured cell, the relaxed fractional coordinates put every atom within 0.13 Å of its measured place."], "notes_on_the_results": {"notes": ["Relaxed Tl₂CeP₂S₇: space group P2_1/c, 48 atoms in the primitive cell, 25.62 Å³ per atom, 4.51 g/cm³", "Neighbours: Tl1 has 9 S at 3.17 to 3.69 Å. Tl2 has 10 S at 3.25 to 3.83 Å [1 more S at 4.51 Å]. Ce has 8 S at 2.91 to 3.17 Å. P1 has 3 S (1 at 2.03 and 2 at 2.06 Å) and 1 P at 2.24 Å. P2 has 4 S (3 at 2.06 and 1 at 2.09 Å). S1, S2, S3, S4, S6 and S7 have 1 P at 2.03 to 2.06 Å, 1 Ce at 2.91 to 3.17 Å and 3 Tl at 3.17 to 3.83 Å. S5 has 1 P at 2.09 Å, 2 Ce at 3.07 and 3.09 Å and 1 Tl at 3.33 Å. The shortest Ce–P distance is 3.50 Å and Tl–P 3.57 Å.", "Formation energy: −0.782 eV per atom, from hcp Tl (space group P6_3/mmc), fcc Ce (space group Fm-3m), black P (space group Cmce; measured enthalpies usually start from red P or else from white P, which lies higher) and orthorhombic S₈ (space group Fddd).", "Magnetism: undecided, since a doubled cell would be over our limit of 80 atoms, and so no order that alternates from cell to cell was tried. The results here are for the lowest order that was found without doubling the cell, which is ferromagnetic, with a net moment of 1.00 μB per formula unit (μ₀M = 0.038 T). There too, the lowest states are too close to rank with confidence. The moments within atomic spheres, whose radii are about 0.4 of each atom's shortest bond and so grow with it, are Ce 0.95 μB.", "No state is clearly lower than this one, of those found from five collinear starts. With each relaxed and with the full k-points, the best other state, in which the share of Ce–Ce pairs that are opposed is none at 5.47 Å and all at 7.39 Å, lies 0.1 meV per Ce lower. That is within these runs' error, and here parallel spins are shown.", "Band gap (rVV10): 0.33 eV, indirect, from a point near k = (0, 0.33, 0) to the zone-boundary point k = (0.5, 0, 0). Both edges belong to the majority spin. The least direct gap within one spin is 0.34 eV, at the zone-boundary point k = (0.5, 0, 0). Spin–orbit coupling, which is left out, may narrow or close this gap. In our tests on 202 insulators with thallium, pooled over methods from PBE and r²SCAN to hybrids and G₀W₀, it took 0.15 eV off the gap in the median, and up to 1.0. Here k is in the reciprocal axes of the conventional cell."]}, "run_times": {"this_calculation": ["The learned potential PET-MAD, first guess at the structure, which DFT may not use (48 atoms): 18 s on 4 vCPUs (AMD EPYC).", "VASP, rVV10 single point, 7 runs (48 atoms): from 6.0 min (8 k-points, light settings) to 66 min (32 k-points, spin-polarised) on 32 vCPUs, summing to 2.3 h.", "The learned potential PET-OMat, finite-difference Hessian to precondition DFT's relaxation, 3 runs (48 atoms): 21 to 22 s each on 4 vCPUs (AMD EPYC), summing to 65 s.", "VASP, rVV10 relaxation, 3 runs (48 atoms, spin-polarised): from 48 min (18 k-points, 3 steps) to 3.0 h (8 k-points, 9 steps) on 32 vCPUs, summing to 4.7 h.", "VASP, rVV10 single point with band energies (48 atoms, 18 k-points, bands at 84 k-points, spin-polarised): 2.0 h on 32 vCPUs (AMD EPYC).", "Together these used 289 vCPU-hours."]}}